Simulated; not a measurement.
{"formula": "Fe(BC4N4)2·2H2O", "space_group": "I-42d", "property": "magnetic ground state among collinear orders", "method": {"name": "r²SCAN+rVV10", "program": "dft", "known_error": "On insulators without a U in our tests, it told rightly whether a magnet has a net moment or is an antiferromagnet in 124 of 135, missed measured ordered moments by 0.4 μB on average, and gave an order to 9 of 22 that really have none. Its competing phases and elements may have used any of our builds. Put on one zero, their energies agreed within 0.13 meV per atom in nine of ten, but about one magnetic run in fifty ended in another state."}, "notes": ["The moments are spins alone, and a site's is that within a sphere whose radius is about 0.4 of its atom's shortest bond.", "Without a U, the gap in r²SCAN+rVV10 of a compound with moments on an open d shell can be several times too narrow."], "caution": "Some of these results are doubtful; see the notes after them.", "structure": {"cell": {"a": 12.153, "c": 9.114}, "sites": [["Fe", "4a", 0, 0, 0], ["B", "8d", 0.2874, 0.25, 0.125], ["C", "16e", 0.1395, 0.1971, 0.5], ["C", "16e", 0.158, 0.7088, 0.3098], ["O", "8c", 0, 0, 0.2244], ["N", "16e", 0.0895, 0.1557, 0.4081], ["N", "16e", 0.0954, 0.6451, 0.2679], ["H", "16e", 0.0317, 0.0575, 0.2872]], "relaxed_in": "r²SCAN+rVV10", "starting_structure": "a calculated one from the Open Quantum Materials Database"}, "values": {"magnetic_order": "ferromagnetic", "kind_of_order_is_decided_in_this_method": false, "net_moment_μB_per_formula_unit": 4.0, "magnetisation_T": 0.14, "site_moments_μB": {"Fe": 3.48}, "list_of_orders": [{"order": "parallel spins", "energy_meV_per_magnetic_atom": 0}, {"order": "spins opposed in 1/4 of the Fe–Fe pairs at 6.49 Å", "energy_meV_per_magnetic_atom": 0.1}, {"order": "spins opposed in half of the Fe–Fe pairs at 6.49 Å", "energy_meV_per_magnetic_atom": 0.3}, {"order": "spins opposed in 3/4 of the Fe–Fe pairs at 6.49 Å", "energy_meV_per_magnetic_atom": 0.4}, {"order": "spins opposed in all of the Fe–Fe pairs at 6.49 Å", "energy_meV_per_magnetic_atom": 0.5}]}, "ground_state": {"method": "r²SCAN+rVV10", "program": "dft", "energy_above_hull_meV_per_atom": 470}, "notes_on_the_results": {"notes": ["By their coarse meshes of k-points, the list's energies can be several meV off.", "The lowest orders that were compared lie within 1 meV per magnetic atom of each other, so in this method the crystal would order only below about 10 K, if at all, unless other pairs of spins couple more strongly.", "The magnetic order is undecided, since the lowest states are too close to rank with confidence. One of them has opposed spins and no net moment, and the values are for another.", "This is the lowest state found from six collinear starts. The list's distances and energies, per Fe, are from rougher runs with fewer k-points, on the structure relaxed from parallel spins. With the full k-points, and relaxed only where that promised a gain, the best other state lies 0.1 meV per Fe higher. In the rougher runs, an opposed order at +0.5 meV per Fe has a gap in r²SCAN+rVV10 that is 0.12 eV wider than parallel spins'. The list leaves out the state without moments, which lies at +1037."]}}